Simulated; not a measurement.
{"formula": "BeCdSn2P4", "space_group": "I-4", "property": "band gap under pressure", "method": {"name": "r²SCAN, from cells of slightly less and more volume with the shape and atoms relaxed, at 0 K", "program": "dft", "known_error": "In our tests of r²SCAN on nine mostly stiff crystals without moments, the gap's dE/d ln V was on average 1.0 eV from the measured one and its dE/dP 7 meV per GPa, though a soft crystal's error per GPa can be many times that."}, "notes": ["The slopes leave out spin–orbit coupling, which can change them.", "The remaining notes are on the crystal's structure and ground state.", "The gap in r²SCAN is typically 20 to 30% too narrow, by our tests."], "caution": "Some of these results are doubtful; see the notes after them.", "structure": {"cell": {"a": 5.638, "c": 11.347}, "sites": [["Be", "2a", 0, 0, 0], ["Cd", "2c", 0, 0.5, 0.25], ["Sn", "2b", 0, 0, 0.5], ["Sn", "2d", 0, 0.5, 0.75], ["P", "8g", 0.2232, 0.2279, 0.8858]], "relaxed_in": "r²SCAN", "starting_structure": "a calculated one from the Open Quantum Materials Database"}, "values": {"gap_slope_with_pressure_meV_per_GPa": null, "gap_slope_with_log_volume_eV": null, "least_direct_gap_slope_with_log_volume_eV": -2.97, "hydrostatic_bulk_modulus_GPa": 71.7}, "ground_state": {"method": "r²SCAN", "program": "dft", "energy_above_hull_meV_per_atom": 28, "band_gap_eV": 1.17, "band_gap_with_spin_orbit_eV": 1.14, "magnetic_order": "none"}, "notes_on_the_results": {"notes": ["With 2% less and more volume (steps of 0.02 in ln V), and the shape and atoms relaxed, the pressure changes by +1.49 and −1.37 GPa, which is a bulk modulus of 71.7 GPa. Each 1% of volume changes a by 0.35% and c by 0.30%.", "The r²SCAN gap changes by +34 meV when squeezed and by −49 meV when stretched. Those make no single slope, as the bottom of the conduction bands moves to another k-point when stretched. The squeezed side alone gives a dE/d ln V of −1.71 eV and the stretched side −2.44, and neither counts as a result.", "The least direct gap changes by +56 meV when squeezed and by −63 meV when stretched, so its dE/d ln V is −2.97 eV and its dE/dP is 41.4 meV per GPa."]}, "run_times": {"this_property": ["r²SCAN relaxation in a fixed cell, 5 runs (8 atoms, 200 k-points): from 6 s (1 step) to 10 s (3 steps) on 16 vCPUs (AMD EPYC), summing to 39 s.", "r²SCAN single point with band energies, 3 runs (8 atoms, 4×4×4 k-mesh): from 10 s (bands at 24 k-points) to 12 s (bands at 44 k-points) on 4 vCPUs (AMD EPYC), summing to 34 s.", "Together these used 13 vCPU-minutes."]}}